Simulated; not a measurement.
{"step": "Rh(MeCp)(chd)* → Rh(MeCp)* + chd*", "covered_by": "H*, 20 in the cell, or 11.2 a nm²", "abbreviations": {"MeCp": "methylcyclopentadienyl, C6H7", "chd": "1,3-cyclohexadiene, C6H8"}, "face": "Rh(211)", "about": "Part of a network of reactions for the thermal atomic layer deposition of Rh on itself. The slab was cut from the crystal at rev-vdW-DF2's lattice (a = 3.811 Å), and is 8.4 Å thick, with its lowest 50% of atoms held. It has (111) terraces three atoms wide, between (100) steps. In rev-vdW-DF2's tests of this slab with Cl, CO and an adatom, a finer k-mesh than the energies' moved an energy of adsorption by up to 0.02 eV (1.3%), a wider cell (where the site was the same) by 0.006 eV (0.4%), and more held layers by 0.03 eV (1.7%), where the percentages are of those energies' mean size. The clean slab has no moment in rev-vdW-DF2, but r²SCAN+rVV10 has a magnetic state that is 2 meV an atom lower, which isn't used.", "method": "Plane-wave PAW DFT in our DFT code. rev-vdW-DF2 made the structures and vibrations, from starts that learned potentials proposed, and r²SCAN+rVV10, optB88-vdW and RPBE are single points on those structures. optB88-vdW is close kin to rev-vdW-DF2, so their agreement shows little. RPBE has no dispersion, so it binds large fragments too weakly, to the slab and to each other. A star marks what is adsorbed. Energies are electronic, with no zero-point energy unless they say so. PET-MAD ran with D3 dispersion. The slab is Rh120, with its lowest 60 atoms held, in a cell of 1.78 nm² by 27.5 Å, with a dipole correction. Its k-mesh is 2×2 shifted for structures and 2×2 shifted for energies, which are extrapolated from a Gaussian smearing of 0.2 eV. Each energy had a search for lower electronic states. rev-vdW-DF2's also tested for a magnet, and the other methods have spin only where it found one. In a bond or a structure the slab's atoms are marked (s) and the layer's (l), and z is from the slab's highest atom under the layer alone. Atoms count as bonded within 1.22 times the sum of their covalent radii plus 0.1 Å, and hollows of different stacking aren't told apart. Wavenumbers are with the slab held still, so by the reduced mass the stretch of a bond to one of its atoms is too low, by up to about half where that atom is much the lighter. The layer is held still too, so the stretch of a heavy atom's bond to one of its light atoms can be several times too low. The layer's copies are spectators, and whatever the equation names is added to them. Every structure has that same count, which stay whole on the slab but are arranged anew, and its energy is taken against the layer alone, as its own search arranged it, which needn't be the lowest way. What is added can squeeze the spectators into the rest of a small cell, which can cost more than on a wide face at this coverage. Only a metal atom that is added, bare or in a complex, may bond to spectators, and not if one of its ligands is their like. Any other bond to one counts as another species, and so as another step. Whether such a layer would form, or last at a process's temperature, isn't tested here. Each reactant and product is at its lowest found, in a cell of its own with the whole layer. But Rh(MeCp)(chd)* was sought by landing the free molecule, so a lower form may lie behind a barrier. A path may pass through such a form, and the values still count from the given one.", "the_layer_alone_in_rev-vdW-DF2": {"copies_by_their_bonds": {"H to 2 Rh": 10, "H to 3 Rh": 10}}, "search": "The learned potential PET-MAD began 64 scans, tried tops in 96 further arrangements of the spectators, and refined the lowest. DFT tried 3 of its lowest paths, and a lower one may exist. Moves between sites, of the spectators too, are taken to be faster than the step.", "known_errors": ["Against 15 barriers of small molecules on Ru, Rh, Ir and NiAl, derived from measurements (three are those of functionals that match molecular beams, one of them RPBE), the mean absolute error was 0.41 eV (46% of the mean size) in rev-vdW-DF2, 0.50 (55%) in r²SCAN+rVV10, 0.35 (39%) in optB88-vdW and 0.16 (18%) in RPBE. On average rev-vdW-DF2 put the 7 from the gas 0.56 eV (77%) too low, the 5 splittings on the surface 0.29 eV (31%) too low and the 3 recombinations 0.28 eV (22%) too high. In rev-vdW-DF2, 29 differences between them of over 0.2 eV (0.87 on average) were 58% off, and 86% had the right sign. So rev-vdW-DF2 missed our pass mark (0.2 eV and 25%, with differences under 50% off and 85% right in sign). RPBE met it. Trends between faces are barely tested. No measured case had a halogen, a precursor or a large ligand, or was on Mo or a silicide.", "In all 26 whole reactions that were checked against tabulated enthalpies (of metal halides, carbonyls and RuO₄), all four methods put the way from the gaseous precursor to the film too far uphill, by a mean 1.6 to 1.9 eV a molecule (47% to 57% of the mean size). Their spread doesn't show this error, and how it's shared among the steps is unknown.", "That check is of clean faces. Among spectators only two values were checked, water's binding among O on Ru and CO's barrier to burning among O on Rh (with 0.44 of a layer, against the measured 0.5), and the mean absolute error was 0.18 eV (20% of the mean size) in rev-vdW-DF2, 0.33 (37%) in r²SCAN+rVV10, 0.18 (21%) in optB88-vdW and 0.27 (30%) in RPBE. These are too few for a pass.", "A lower arrangement may exist. A fragment that is no step's reactant has seldom had such a start.", "Of 161 random states and tops on covered faces, a search twice as long from another seed found one lower by over 0.1 eV for 29 (18%), by 1.12 eV at most, and only a higher one for 25. It found one for 1 of the 2 that had none.", "In 14 random cases with no spin in the narrower cells, VASP's r²SCAN+rVV10 gave the saddles' heights over their two ends within 0.008 eV of this program's on average (1.0% of their mean size), and 0.04 eV at worst."], "outcome": "The top is a saddle that was converged on DFT's forces, with a negative curvature along its mode. DFT relaxations from its two sides gave the structures before and after it. Those could stop at 0.05 eV/Å, so either may be a shelf and no true minimum. It's the highest point of a path of several stages, not all of which DFT followed. The Rh–C distance is already 2.57 Å in the minimum before this saddle, which is past what counts as a bond. ", "top_above_the_reactants_eV": {"covered": {"r²SCAN+rVV10": 0.9, "optB88-vdW": 0.87, "RPBE": 0.91}, "clean": {"rev-vdW-DF2": 0.25, "r²SCAN+rVV10": 0.36, "optB88-vdW": 0.22, "RPBE": -0.08}}, "top_above_the_free_molecule_eV": {"covered": {"r²SCAN+rVV10": -2.16, "optB88-vdW": -1.33, "RPBE": 1.86, "signs": "differ, but only by RPBE's"}, "clean": {"rev-vdW-DF2": -3.06, "r²SCAN+rVV10": -3.59, "optB88-vdW": -3.01, "RPBE": -0.05}}, "rise_of_the_top_from_the_clean_face_eV": {"r²SCAN+rVV10": 1.44, "optB88-vdW": 1.68, "RPBE": 1.9, "signs": "agree"}, "entrance": "PET-MAD pressed the molecule through the layer onto the slab and lifted it off in several ways, and DFT relaxed only the highest point of the lowest one or two, with the height of its centre held and springs that keep its bonds from stretching far, which can raise it. A point whose layer then moved by over 0.8 Å is passed over, so the easiest way in may be lower. It lay 3.5 Å from the slab, and at -0.59 eV against the free molecule in rev-vdW-DF2. So no clear barrier over the gas was seen, but the potential may hide one further in.", "rates": {"about": "By transition-state theory, at kT/h over the highest in free energy of the top and the two sides, with no tunnelling, diffusion or count of equivalent paths. Where two fragments meet, a constant is per site, and is to be multiplied by both coverages. The adsorbate's atoms vibrate harmonically on a rigid slab, with imaginary modes and those under 50 cm⁻¹ raised to that, which understates the entropy of what is loosely bound. They leave out the layer's own vibrations and the entropy of its arrangements. The products apart have no energy here, so no rise to them is counted.", "°C": [200, 300, 400], "forward": {"rev-vdW-DF2_zero_point_change_to_the_top_eV": -0.07, "rev-vdW-DF2_prefactor_over_the_top_at_300_°C_per_s": "1.8e+12", "log10_rate_constant_per_s": {"rev-vdW-DF2": [4.0, 5.5, 6.5], "r²SCAN+rVV10": [3.4, 4.9, 6.1], "optB88-vdW": [3.7, 5.2, 6.3], "RPBE": [3.3, 4.9, 6.0], "range": [0.7, 0.6, 0.5], "range_without_RPBE": [0.6, 0.6, 0.4]}}, "from_the_gas": {"about": "Of an ideal gas that is trapped at every collision, and then either leaves or takes this step, on 15 sites a nm². It assumes a free way to where the path begins, which may be a ready hole in the layer, so the real chance may be orders of magnitude lower.", "collisions_per_site_and_s_at_10_Pa": [5000.0, 4500.0, 4200.0], "log10_chance_per_collision_if_the_way_in_is_free": {"rev-vdW-DF2": [0.0, 0.0, 0.0], "r²SCAN+rVV10": [0.0, 0.0, 0.0], "optB88-vdW": [0.0, 0.0, 0.0], "RPBE": [-25.9, -22.6, -20.2], "range": [25.9, 22.6, 20.2], "range_without_RPBE": [0.0, 0.0, 0.0]}}}, "in_rev-vdW-DF2": {"apart": {"Rh(MeCp)(chd)*": "Rh to 5 Rh; C to 1 Rh (×4)"}, "along_the_path": {"before": {"eV_against_the_top_on_the_structures_mesh": -0.35, "parting_Rh1–C27_Å": 2.57, "bonded": "Rh to 5 Rh; C to 1 Rh (×8)"}, "top": {"eV_against_the_top_on_the_structures_mesh": 0.0, "parting_Rh1–C27_Å": 3.22, "bonded": "Rh to 5 Rh; C to 1 Rh (×7)"}, "after": {"eV_against_the_top_on_the_structures_mesh": -1.19, "parting_Rh1–C27_Å": 4.83, "bonded": "Rh to 5 Rh; C to 1 Rh (×8)"}}, "at_the_top": {"bonds_to_the_slab_Å": {"Rh1–Rh(s)": [2.56, 2.6, 2.62, 2.65, 2.65], "C6–Rh(s)": [2.04], "C7–Rh(s)": [2.2], "C11–Rh(s)": [2.13], "C13–Rh(s)": [2.27], "C15–Rh(s)": [2.12], "C17–Rh(s)": [2.19], "C19–Rh(s)": [2.16]}, "own_bonds_Å": {"C6–C7": 1.49, "Rh1–C9": 2.07, "C7–C9": 1.49, "C9–C11": 1.5, "C6–C13": 1.49, "C11–C13": 1.48, "C15–C17": 1.43, "C17–C19": 1.49, "C21–C24": 1.53, "C15–C27": 1.44, "C24–C27": 1.5}, "bader_charge_e": -0.14, "bader_charges_e": {"Rh1": 0.13, "C2": 0.02, "C6": -0.06, "C7": -0.1, "C9": -0.09, "C11": -0.08, "C13": -0.1, "C15": -0.09, "C17": -0.09, "C19": -0.06, "C21": 0.05, "C24": 0.04, "C27": -0.07}, "work_function_eV": {"the_layer_alone": 5.7, "with_it": 4.4}, "wavenumbers_cm-1": "126i 79 95 113 125 135 141 143 180 187 198 215 224 240 269 299 328 402 410 459 505 540 541 568 589 683 734 737 753 754 773 798 814 817 852 877 881 895 901 933 936 939 969 975 993 1015 1026 1040 1060 1074 1087 1097 1167 1179 1199 1204 1213 1257 1270 1282 1300 1324 1336 1356 1387 1410 1412 1417 1426 2644 2848 2883 2886 2907 2936 2953 2981 2988 3000 3003 3014 3036 3053 3060", "to_the_nearest_spectators_Å": ["C19–H(l) 2.19", "H14–H(l) 2.19", "C15–H(l) 2.54"], "structure_Å": "Rh1 0.00 0.00 0.72; C2 -2.49 4.27 2.70; H3 -1.85 4.27 3.61; H4 -3.46 3.83 2.97; H5 -2.66 5.32 2.40; C6 -1.81 3.48 1.60; C7 -1.57 2.03 1.83; H8 -2.15 1.55 2.64; C9 -0.10 1.79 1.77; H10 0.37 1.40 2.69; C11 0.53 3.05 1.25; H12 1.38 3.42 1.84; C13 -0.56 4.01 1.00; H14 -0.34 5.07 1.20; C15 -0.73 -4.16 2.14; H16 -0.26 -5.11 2.44; C17 -2.14 -3.95 2.13; H18 -2.85 -4.73 2.44; C19 -2.53 -2.51 2.18; H20 -3.61 -2.37 2.29; C21 -1.75 -1.72 3.23; H22 -1.98 -2.14 4.23; H23 -2.09 -0.67 3.25; C24 -0.25 -1.82 2.95; H25 0.33 -1.98 3.88; H26 0.17 -0.85 2.57; C27 0.05 -2.95 2.01; H28 1.08 -3.04 1.68; Rh(s) -0.24 1.28 -1.48; Rh(s) 0.28 -1.36 -1.53; Rh(s) 2.16 0.37 -0.72; Rh(s) -2.36 0.92 0.10; Rh(s) -1.84 -1.84 0.25; Rh(s) -3.01 3.47 -0.05; Rh(s) 1.56 3.02 -0.61; Rh(s) -0.79 3.93 -1.25; Rh(s) -1.37 -4.42 0.14; H(l) -3.65 -2.14 0.34; H(l) -1.79 6.36 0.19; H(l) 0.32 -4.84 -0.07"}}, "notes": ["On the clean face, the reactants are still whole on both sides of the saddle, so it only changes how they're bound.", "The two faces' tops are bound in unlike ways, so their difference includes a change of path.", "Where a top lies below the reactants or the products, the barrier is only the rise to the higher of those.", "In RPBE the reactant lies above the free molecule at this structure, so barriers and rates from that state mean little there."], "doubts": ["Some of these results are doubtful; see the notes after them."], "notes_on_the_results": {"doubts": ["Rh(MeCp)(chd)* has a ring that lies on the surface, and holds its Rh by only one carbon, so it's well on the way to splitting.", "Rh(MeCp)(chd)* on the clean face has a ring that lies on the slab, and holds its Rh by only one carbon, so it's well on the way to splitting."]}, "run_times": ["a search for a fragment's layers with the learned potential PET-MAD (162 atoms): 3,652 s on 16 vCPUs (AMD EPYC).", "anneals by molecular dynamics, and relaxations with a learned potential, and not DFT (140 atoms): 106 s on one shared H100.", "relaxations with a learned potential, and not DFT (140 atoms): 1 s on one shared H100.", "rev-vdW-DF2 relaxation of a slab in our DFT code, 4 runs (140 atoms): 114 to 231 s each on 16 vCPUs (AMD EPYC).", "rev-vdW-DF2 single point on a slab in our DFT code, with a search for lower electronic states, 4 runs (140 to 168 atoms): 77 to 1,601 s each on 16 vCPUs (AMD EPYC, Intel Xeon).", "a search for a fragment's poses with the learned potential PET-MAD (148 atoms): 2,821 s on 16 vCPUs (AMD EPYC).", "a search for a step's saddles with the learned potential PET-MAD, 2 runs (148 to 168 atoms): 3,860 to 7,065 s each on 16 vCPUs (AMD EPYC, Intel Xeon).", "a search for a fragment's poses among spectators with the learned potential PET-MAD (168 atoms): 1,976 s on 16 vCPUs (Intel Xeon).", "rev-vdW-DF2 search for a saddle and its ends in our DFT code, with the learned potential PET-MAD choosing the steps, 2 runs (168 atoms): 5,499 to 8,097 s each on 16 vCPUs (AMD EPYC).", "r²SCAN+rVV10 single point on a slab in our DFT code, with a search for lower electronic states, 2 runs (140 to 168 atoms): 224 to 455 s each on 16 vCPUs (AMD EPYC, Intel Xeon).", "optB88-vdW single point on a slab in our DFT code, with a search for lower electronic states, 2 runs (140 to 168 atoms): 86 to 153 s each on 16 vCPUs (AMD EPYC, Intel Xeon).", "RPBE single point on a slab in our DFT code, with a search for lower electronic states, 2 runs (140 to 168 atoms): 63 to 222 s each on 16 vCPUs (AMD EPYC, Intel Xeon).", "rev-vdW-DF2 force constants of an adsorbate by finite differences in our DFT code, 5 runs (168 atoms): 2,821 to 3,589 s each on 16 vCPUs (Intel Xeon)."]}